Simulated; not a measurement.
{"formula": "ZrIr2", "space_group": "I4_1/amd", "property": "Mössbauer parameters", "of": {"nucleus": "193Ir"}, "method": {"name": "r²SCAN", "program": "dft", "known_error": "These runs use's own PAW data, which differ from the ground state's."}, "notes": ["Spin–orbit coupling is left out, which can move the gradients at and beside Ir. In our tests it moved some heavy elements' by next to nothing, and Bi's in Bi₂Se₃ by over half.", "Where the asymmetry is near 1, the signs and Vzz's axis say little."], "caution": "Some of these results are doubtful; see the notes after them.", "values": {"sites": {"Ir1": {"isomer_shift_mm_per_s": 0.65, "quadrupole_splitting_mm_per_s": -1.02, "Vzz_1e21_V_per_m2": -6.61, "asymmetry": 0.12, "Vzz_axis": "at right angles to c"}, "Ir2": {"isomer_shift_mm_per_s": 0.69, "quadrupole_splitting_mm_per_s": 1.09, "Vzz_1e21_V_per_m2": 6.15, "asymmetry": 0.97}}, "mean_isomer_shift_mm_per_s": 0.67}, "structure": {"origin_choice": 2, "cell": {"a": 3.956, "c": 24.832}, "sites": [["Zr", "8e", 0, 0.25, 0.2985], ["Ir", "8e", 0, 0.25, 0.1247], ["Ir", "8e", 0, 0.25, 0.7934]], "relaxed_in": "r²SCAN", "starting_structure": "a calculated one from the Alexandria database"}, "ground_state": {"method": "r²SCAN", "program": "dft", "energy_above_hull_meV_per_atom": 0, "magnetic_order": "none"}, "notes_on_the_results": {"notes": ["The parameters are for atoms at rest. Velocities are for the γ ray of 73 keV. The splitting has the sign of eQVzz, for the ground level's tabulated quadrupole moment Q of +751 mb (Stone, IAEA, INDC(NDS)-0833, 2021). A site's number counts its element's sites in the structure's order.", "At Ir1, a coarser mesh of k-points changes the quadrupole splitting by 0.06 mm/s.", "At Ir2 the asymmetry is so near 1 that the quadrupole splitting and Vzz have no sign.", "By Löwdin's projections in the DFT code, Ir1's d orbitals hold 7.96 electrons, and dxy + dx²−y² − (dxz + dyz)/2 − dz² is +0.03, with z along the axis of Vzz; Ir2's d orbitals hold 7.99 electrons, and dxy + dx²−y² − (dxz + dyz)/2 − dz² is −0.08, with z along the axis of Vzz. These counts move charge from anions to cations, so they compare only between sites with like neighbours, and to about 0.03 electron. A positive imbalance makes Vzz more positive, but uneven p orbitals, which aren't counted, often outweigh it.", "The isomer shift is against Ir metal, from the density at the nucleus by a straight line that is fitted to the measured shifts of 7 sites. So few sites make the known error itself unsure, and five of them are complex ions, which we calculated in salts of our own choice."]}, "run_times": {"this_property": ["r²SCAN single point with electric field gradients (12 atoms, 1,024 k-points): 92 s on 4 vCPUs (Intel Xeon).", "r²SCAN single point with electric field gradients on a coarser k-mesh as a check (12 atoms, 484 k-points): 39 s on 4 vCPUs (Intel Xeon).", "r²SCAN single point (12 atoms, 484 k-points): 50 s on 4 vCPUs (Intel Xeon).", "Together these used 12 vCPU-minutes."]}}